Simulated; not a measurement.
{"formula": "La2Sn1.5Zr0.5O7", "space_group": "Fd-3m", "property": "random alloy", "of": {"alloy": "La2(Sn1-xZrx)2O7", "x": 0.25}, "method": {"name": "r²SCAN on a special quasirandom cell of 110 atoms, at 0 K and without the entropy of mixing; the gap is HSE06's without spin–orbit coupling, self-consistent on one k-point, plus what a dense mesh adds in the end members, and with degenerate band edges averaged", "program": "The DFT code, and icet 4.0 for the arrangement", "known_error": "In our tests on crystals other than halides to which it gave 4 to 6 eV, HSE06 missed 14 measured band gaps by 0.4 eV on average, nearly always too narrow, and 28 edges of absorption by as much, either way; in 15 alloys, mostly of tetrahedral semiconductors, its bowing was 0.2 eV off on average."}, "notes": ["In our tests two codes' mixing energies differed by up to 1.3 meV per atom, which here would be 0.04 eV in the interaction parameter.", "The distances are means over each shared site's 6 nearest atoms."], "caution": "Some of these results are doubtful; see the notes after them.", "structure": {"origin_choice": 2, "cell": {"a": 10.751}, "sites": [["La", "16c", 0, 0, 0], [{"Sn": 0.75, "Zr": 0.25}, "16d", 0.5, 0.5, 0.5], ["O", "8a", 0.125, 0.125, 0.125], ["O", "48f", 0.4199, 0.125, 0.125]], "relaxed_in": "r²SCAN", "starting_structure": "one between the relaxed La2Sn2O7 and La2Zr2O7, both begun in the structure of La2Sn2O7, which is a calculated one from the Materials Project"}, "values": {"band_gap_eV": 4.9, "band_gap_with_spin_orbit_eV": 4.9, "gap_type": "direct", "valence_top_at": "Γ", "conduction_bottom_at": "Γ", "end_members_gaps_in_this_structure_eV": {"La2Sn2O7": 4.4, "La2Zr2O7": 5.6}, "mixing_energy_meV_per_atom": 1.4, "interaction_parameter_eV_per_shared_site": 0.04, "formation_energy_eV_per_atom": -3.059, "density_g_per_cm3": 6.56, "volume_Å3_per_atom": 14.12, "volume_above_vegards_law_percent": 0.0, "mean_nearest_neighbour_distances_Å": {"Sn–O": 2.08, "Zr–O": 2.11}}, "ground_state": {"method": "r²SCAN", "program": "dft", "energy_above_hull_meV_per_atom": 1}, "notes_on_the_results": {"notes": ["The gap lies 0.2 eV above the line between the end members', and may be too wide by about as much, since so small a cell lacks the larger clusters that would narrow it. The bowing is in the same doubt.", "The structure is the supercell's average, in La2Sn2O7's symmetry, and the atoms lie up to 0.04 Å from its sites. A learned potential took the relaxation's first steps, and DFT finished it.", "The formation energy is relative to double hcp La, grey Sn, ω-Zr (lower in r²SCAN than its usual form) and O₂ molecules."]}, "run_times": {"this_property": ["r²SCAN single point, 3 runs (22 atoms): from 4 s (3×3×3 k-mesh) to 11 s (5×5×5 k-mesh) on 4 vCPUs, summing to 21 s.", "r²SCAN relaxation (22 atoms, 3×3×3 k-mesh, 5 steps): 12 s on 4 vCPUs (Intel Xeon Platinum 8488C).", "r²SCAN single point with band energies, 2 runs (22 atoms, 3×3×3 k-mesh): 5 s (bands at 2 k-points) and 10 s (bands at 20 k-points) on 4 vCPUs (AMD EPYC).", "r²SCAN+SOC single point with band energies (22 atoms, 3×3×3 k-mesh, bands at 5 k-points): 9 s on 16 vCPUs (AMD EPYC).", "The learned potential PET-MAD, first guess at the structure, which DFT may not use (22 atoms): 13 s on 4 vCPUs (AMD EPYC).", "r²SCAN single point, 5 runs (22 atoms): from 14 s (5×5×5 k-mesh) to 28 s (40 k-points) on 4 vCPUs, summing to 1.7 min.", "r²SCAN relaxation, 2 runs (22 atoms, 5 steps): 12 s (16 k-points) and 17 s (3×3×3 k-mesh) on 4 vCPUs (Intel Xeon).", "r²SCAN relaxation (110 atoms, 2×2×2 k-mesh, 4 steps): 1.7 min on 16 vCPUs (Intel Xeon).", "r²SCAN single point with band energies, 4 runs (22 atoms): from 9 s (3×3×3 k-mesh, bands at 5 k-points) to 19 s (3×3×3 k-mesh, bands at 20 k-points) on 4 vCPUs (Intel Xeon), summing to 52 s.", "r²SCAN single point with band energies (110 atoms, 1 k-point, bands at 4 k-points): 33 s on 16 vCPUs (Intel Xeon).", "The learned potential PET-MAD, relaxations of the shaken end members, with the choice of their supercell (110 atoms): 49 s on 4 vCPUs (AMD EPYC).", "HSE06 single point with band energies, 4 runs (22 atoms, bands at 2 k-points): from 12 s (16 k-points) to 47 s (5 k-points) on 16 vCPUs (Intel Xeon), summing to 2.0 min.", "icet and the learned potential PET-MAD, search for a special quasirandom structure, and its relaxation to start DFT from (110 atoms): 31 s on 4 vCPUs (Intel Xeon).", "r²SCAN+SOC single point with band energies, 2 runs (22 atoms, 5 k-points, bands at 2 k-points): 33 to 34 s each on 4 vCPUs (Intel Xeon).", "HSE06 single point with unfolded bands (110 atoms, 1 k-point, bands at 2 k-points): 29 min on 16 vCPUs (Intel Xeon).", "Together these used 9.3 vCPU-hours.", "Of these, the runs added for a random alloy's supercell (methods run: r²SCAN, a learned potential, HSE06, r²SCAN+SOC) used 9.3 vCPU-hours.", "A calculation may also rest on runs that weren't added for it.", "Its runs, timed or not, include those on its pure end members."]}}